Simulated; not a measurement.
{"formula": "Rb2GdYS4", "space_group": "P-3m1", "property": "magnetocrystalline anisotropy and orbital moments", "method": {"name": "r²SCAN with spin–orbit coupling, in the projected form, by second variation, and then self-consistently", "program": "dft", "known_error": "On insulators of Gd and Eu in our tests, the results that passed our checks missed the measured anisotropy by up to 0.4 meV for each such atom. r²SCAN has no unique form for spins that can tilt. On 60 random magnets with small cells, in the DFT code but with older PAW data and coarser k-meshes, the spin–orbit part in its multicollinear form, which we trust less, differed from the projected form's by a median of 21%, and had the other sign for 6."}, "notes": ["These values belong to the calculated collinear order, which may well not be the real one, and another order would have others.", "A half-filled f shell has next to no orbital moment, so its own anisotropy is small. In our tests on gadolinium and on compounds of it and of europium, the results that passed our checks missed the measured anisotropy by up to 0.4 meV for each such atom in insulators, in r²SCAN, and by up to 1.8 in metals, in PBEsol.", "The anisotropy is for 0 K, and includes the dipolar energy. We haven't tested the orbital moments against measurements.", "The remaining notes are on the crystal's structure and ground state.", "The gap in r²SCAN+rVV10 is typically 20 to 30% too narrow, by our tests.", "r²SCAN+rVV10 can choose the wrong magnetic order, or give one to a crystal that really has none."], "structure": {"cell": {"a": 4.063, "c": 15.239}, "sites": [["Rb", "2d", "1/3", "2/3", 0.2509], ["Gd", "1a", 0, 0, 0], ["Y", "1b", 0, 0, 0.5], ["S", "2d", "1/3", "2/3", 0.5965], ["S", "2d", "1/3", "2/3", 0.9016]], "relaxed_in": "r²SCAN+rVV10", "starting_structure": "a calculated one from the Open Quantum Materials Database"}, "values": {"anisotropy_constant_MJ_per_m3": 0.011, "anisotropy_energy_meV_per_magnetic_atom": 0.015, "easy_axis": "[0.06 0.12 1]", "hard_axis": "[0.50 1 −0.01]", "direction_is_clear_of_the_known_error": false, "orbital_moments_μB": {"spins along [0.06 0.12 1]": {"Gd": 0.018}, "spins along a": {"Gd": 0.017}}}, "ground_state": {"method": "r²SCAN+rVV10", "program": "dft", "energy_above_hull_meV_per_atom": 1, "magnetic_order": "antiferromagnetic"}, "notes_on_the_results": {"notes": ["In the calculated order, spins are opposed in 2/3 of the Gd–Gd pairs at 4.06 Å. The real crystal's pattern can be another.", "Spin–orbit coupling is added to the collinear state by second variation, and then self-consistently. In r²SCAN the spin moments within atomic spheres are Gd ±6.97 μB. Without spin–orbit coupling, and on a rough k-mesh, the gap is about 2.7 eV. With the coupling, the narrowest in the self-consistent runs is 2.67 eV.", "The easiest direction comes out as [0.06 0.12 1]. Spins along a cost 0.0147 meV per magnetic atom more, and along [0.50 1 −0.01], the hardest, 0.2372. The barrier between the first two is K = 0.0108 MJ/m³, to within about 0.0001 from the k-points and their smearing. K is less than semilocal functionals can miss by for half-filled f shells, so which direction is easier isn't settled. The order has less symmetry than the crystal, and this is for the domain whose spins are reversed by the shortest step along [110] and kept by that along a.", "In meV per magnetic atom, the energy along a less that along [0.06 0.12 1] is made of +0.063 from spin–orbit coupling in second variation, −0.004 from making it self-consistent and −0.045 from the dipolar fields between the atoms (without a sample's shape). Half the change in each element's spin–orbit energy is Rb −0.002, Gd +0.045, Y +0.000, S +0.011. That splits what two elements cause together equally between them, and would add up to the first part if second order were exact.", "Orbital moments are means over a site's atoms, projected on orthogonalised (Löwdin) atomic orbitals, in second variation, and positive where parallel to the atom's spin.", "The dipolar part is summed over the spin density of the run without spin–orbit coupling. It leaves out each atom's field on itself, taking an atom to be all the points that lie nearest to it. With touching spheres as the atoms, it would be −0.044 meV per magnetic atom, in place of −0.045.", "In its projected form, r²SCAN sees the spin density only along the direction that is being tested, so a tilt of the spins away from that direction has no exchange field.", "The finest k-mesh has 192 points, with a smearing of 0.05 eV. The directions are compared by their free energies at that smearing. The PAW data and the cutoff, of 429 eV, are the defaults of the DFT code."]}, "run_times": {"this_property": ["r²SCAN single point (16 atoms, 24 k-points, spin-polarised): 31 s on 16 vCPUs (Intel Xeon).", "NumPy and SciPy, dipolar sum over the spin density: 12 s on 16 vCPUs (Intel Xeon).", "r²SCAN single point with force-theorem magnetic anisotropy, continued from the converged state, 2 runs (16 atoms, 24 k-points, spin-polarised): 25 s and 76 s (192-point k-mesh for the non-self-consistent bands) on 16 vCPUs (Intel Xeon).", "r²SCAN+SOC single point, 4 runs (16 atoms, 192 k-points, non-collinear): 96 s to 1.9 min each on 16 vCPUs (Intel Xeon), summing to 6.9 min.", "Together these used 2.5 vCPU-hours."]}}